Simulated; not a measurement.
{"formula": "Mn7Sn(PO4)12", "space_group": "P1", "property": "Bader charges", "method": {"name": "r²SCAN+U (U = 1.7 eV on Mn), with Bader's analysis of the density", "program": "our DFT code", "known_error": "In our tests on over 100 crystals, our DFT code's and VASP's mean charges of an element differed by 0.01 e in the median, and by about 0.3 e at most, in perchlorates, where our DFT code's match a calculation with all the electrons."}, "notes": ["Sites are numbered by element in the order of the structure's list, and are given only where an element's atoms differ by 0.05 e or more.", "A Bader charge is not an oxidation state: in a salt it's usually smaller, and in an alloy it also counts how the atoms share the space.", "Our own script averages the atoms' charges, and gives any maximum of the density on a bond between two like atoms of a non-metal or metalloid to those atoms.", "Electrons between the atoms, as in an electride, count as an atom's unless the density has a maximum there.", "The values leave out spin–orbit coupling.", "The remaining notes are on the crystal's structure and ground state.", "r²SCAN+U can choose the wrong magnetic order, or give one to a crystal that really has none."], "caution": "The crystal's structure or ground state is in some doubt; see the notes after the results.", "structure": {"cell": {"a": 8.125, "b": 8.394, "c": 11.494, "alpha": 89.69, "beta": 88.9, "gamma": 90.14}, "sites": [["Mn", "1a", 0, 0, 0], ["Mn", "1a", 0.0031, 0.4996, 0.7359], ["Mn", "1a", 0.4957, 0.5041, 0.9978], ["Mn", "1a", 0.4979, 0.9449, 0.2305], ["Mn", "1a", 0.501, 0.4427, 0.5006], ["Mn", "1a", 0.5044, 1.0001, 0.7328], ["Mn", "1a", 0.9988, 0.9413, 0.5015], ["Sn", "1a", 0.0001, 0.4434, 0.2406], ["P", "1a", 0.1369, 0.8561, 0.7634], ["P", "1a", 0.1489, 0.5937, 0.4778], ["P", "1a", 0.2183, 0.7283, 0.1049], ["P", "1a", 0.2922, 0.2194, 0.1249], ["P", "1a", 0.3567, 0.3522, 0.7658], ["P", "1a", 0.3587, 0.087, 0.471], ["P", "1a", 0.6295, 0.5886, 0.2602], ["P", "1a", 0.6459, 0.852, 0.9686], ["P", "1a", 0.7169, 0.7197, 0.6084], ["P", "1a", 0.7887, 0.2238, 0.6234], ["P", "1a", 0.8568, 0.3539, 0.9699], ["P", "1a", 0.8571, 0.0778, 0.2683], ["O", "1a", 0.0185, 0.5063, 0.4085], ["O", "1a", 0.031, 0.912, 0.6625], ["O", "1a", 0.0621, 0.7998, 0.0548], ["O", "1a", 0.0828, 0.6905, 0.8051], ["O", "1a", 0.1201, 0.9737, 0.8633], ["O", "1a", 0.1282, 0.5555, 0.6066], ["O", "1a", 0.1426, 0.7762, 0.4631], ["O", "1a", 0.1739, 0.6057, 0.1979], ["O", "1a", 0.1762, 0.093, 0.509], ["O", "1a", 0.1795, 0.393, 0.803], ["O", "1a", 0.1895, 0.2808, 0.2271], ["O", "1a", 0.199, 0.094, 0.0522], ["O", "1a", 0.3052, 0.8648, 0.169], ["O", "1a", 0.32, 0.5423, 0.435], ["O", "1a", 0.3246, 0.6589, 0.0052], ["O", "1a", 0.3216, 0.8542, 0.7253], ["O", "1a", 0.3336, 0.349, 0.0346], ["O", "1a", 0.3742, 0.1711, 0.7849], ["O", "1a", 0.3738, 0.9786, 0.3659], ["O", "1a", 0.3898, 0.3908, 0.6384], ["O", "1a", 0.4219, 0.2519, 0.4355], ["O", "1a", 0.4511, 0.1444, 0.1681], ["O", "1a", 0.4638, 0.0258, 0.5723], ["O", "1a", 0.476, 0.4509, 0.8396], ["O", "1a", 0.5251, 0.5268, 0.1591], ["O", "1a", 0.5261, 0.9467, 0.8925], ["O", "1a", 0.5652, 0.6417, 0.5563], ["O", "1a", 0.5539, 0.747, 0.2979], ["O", "1a", 0.6181, 0.4716, 0.3618], ["O", "1a", 0.6145, 0.8886, 0.0963], ["O", "1a", 0.6366, 0.6699, 0.9513], ["O", "1a", 0.6586, 0.8407, 0.6997], ["O", "1a", 0.6731, 0.352, 0.0089], ["O", "1a", 0.6807, 0.0265, 0.3024], ["O", "1a", 0.6847, 0.1442, 0.7222], ["O", "1a", 0.6903, 0.3468, 0.5567], ["O", "1a", 0.8104, 0.6032, 0.2233], ["O", "1a", 0.8197, 0.5978, 0.6722], ["O", "1a", 0.8178, 0.7976, 0.5076], ["O", "1a", 0.8228, 0.8972, 0.9326], ["O", "1a", 0.8417, 0.0995, 0.5328], ["O", "1a", 0.8642, 0.2557, 0.2959], ["O", "1a", 0.8718, 0.4664, 0.866], ["O", "1a", 0.8936, 0.0505, 0.1399], ["O", "1a", 0.9111, 0.1871, 0.9328], ["O", "1a", 0.9412, 0.3007, 0.6742], ["O", "1a", 0.9643, 0.4108, 0.0683], ["O", "1a", 0.9774, 0.9789, 0.3412]], "relaxed_in": "r²SCAN+U (U = 1.7 eV on Mn)", "starting_structure": "a calculated one from the Alexandria database"}, "values": {"mean_charges_e": {"Mn": 2.17, "Sn": 2.77, "P": 3.9, "O": -1.35}, "charges_of_unlike_sites_e": {"O1": -1.47, "O2": -1.35, "O3": -1.35, "O4": -1.32, "O5": -1.34, "O6": -1.38, "O7": -1.33, "O8": -1.46, "O9": -1.32, "O10": -1.33, "O11": -1.47, "O12": -1.23, "O13": -1.29, "O14": -1.34, "O15": -1.36, "O16": -1.26, "O17": -1.32, "O18": -1.33, "O19": -1.35, "O20": -1.4, "O21": -1.31, "O22": -1.35, "O23": -1.31, "O24": -1.33, "O25": -1.31, "O26": -1.34, "O27": -1.36, "O28": -1.3, "O29": -1.35, "O30": -1.41, "O31": -1.32, "O32": -1.34, "O33": -1.29, "O34": -1.31, "O35": -1.3, "O36": -1.34, "O37": -1.44, "O38": -1.37, "O39": -1.32, "O40": -1.32, "O41": -1.31, "O42": -1.44, "O43": -1.35, "O44": -1.42, "O45": -1.33, "O46": -1.37, "O47": -1.46, "O48": -1.34}, "mean_basin_volumes_Å3": {"Mn": 6.5, "Sn": 9.4, "P": 2.7, "O": 14.5}}, "ground_state": {"method": "r²SCAN+U", "program": "our DFT code", "energy_above_hull_meV_per_atom": 87, "magnetic_order": "ferrimagnetic", "kind_of_order_is_decided_in_this_method": false}, "notes_on_the_results": {"notes": ["The remaining notes are on the crystal's structure and ground state.", "The magnetic order is undecided, since the lowest states are too close to rank with confidence.", "The ground state's Fermi level lies about 0.2 eV below a gap of about 1.7 eV, with 4 holes between them for every 68 atoms.", "The crystal comes out as a metal with its U, which suits insulators: a U favours moments, and an order of charges or orbitals that would open a gap can be missed."]}, "run_times": {"this_property": ["Our DFT code, r²SCAN+U single point with Bader charges (68 atoms, 120 k-points, spin-polarised): 35 min on 32 vCPUs (Intel Xeon)."]}}